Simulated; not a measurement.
{"formula": "FeSO4·H2O", "space_group": "C2/c", "property": "relaxed structure and ground state", "method": {"name": "vdW-DF3-opt2", "program": "VASP 6.6.1", "in_general": "The crystal is relaxed with density functional theory in VASP, a plane-wave PAW code, using vdW-DF3-opt2, a nonlocal van der Waals functional, with spin. DFT starts from a learned potential's guess (PET-MAD or PET-OMat) where that lies near the starting structure, and from the starting structure too where the guess goes far. A few collinear magnetic orders are tried wherever a moment survives, and the relaxation keeps the starting symmetry unless such an order lowers it. All this is at 0 K, for perfectly ordered crystals, without zero-point energy, spin–orbit coupling or a Hubbard U. VASP gives the energies, forces and stresses, and our own optimiser moves the atoms and the cell, with the stress corrected for the finite cutoff.", "caveats": ["This functional's exchange is a GGA's, which makes a magnetic insulator's gap far too narrow, or closes it. In our test rev-vdW-DF2 gave NiCl₂ 1.0 eV, where HSE06 gave 4.2."]}, "notes": ["This functional's exchange is a GGA's, which makes a magnetic insulator's gap far too narrow, or closes it. In our test rev-vdW-DF2 gave NiCl₂ 1.0 eV, where HSE06 gave 4.2."], "values": {"volume_Å3_per_atom": 10.04, "density_g_per_cm3": 3.12, "formation_energy_eV_per_atom": -1.252, "band_gap_eV": 0.35, "least_direct_gap_eV": 0.35, "magnetic_order": "antiferromagnetic", "net_spin_moment_μB_per_formula_unit": 0.0, "largest_atomic_spin_moment_μB": 3.32}, "structure": {"cell": {"a": 6.962, "b": 7.648, "c": 7.568, "beta": 116.27}, "sites": [["Fe", "4c", 0.25, 0.25, 0], ["H", "8f", 0.0879, 0.0323, 0.7064], ["S", "4e", 0, 0.409, 0.25], ["O", "4e", 0, 0.8921, 0.25], ["O", "8f", 0.0116, 0.2997, 0.0936], ["O", "8f", 0.1954, 0.4745, 0.8376]], "relaxed_in": "vdW-DF3-opt2", "starting_structure": "a measured one from the Crystallography Open Database", "before_relaxation": {"space_group": "C2/c", "cell": {"a": 7.116, "b": 7.518, "c": 7.599, "beta": 116.31}, "sites": [["Fe", "4c", 0.25, 0.25, 0], ["H", "8f", 0.0475, 0.0166, 0.6871], ["S", "4e", 0, 0.3962, 0.25], ["O", "4e", 0, 0.8989, 0.25], ["O", "8f", 0.0289, 0.2839, 0.1058], ["O", "8f", 0.1868, 0.4918, 0.8499]]}}, "measured": ["Measured at 298 K: a = 7.116 Å, b = 7.518 Å, c = 7.599 Å and β = 116.31° (Kaduk, Acta Crystallographica B, 2002; COD 2103101). The relaxed volume is 0.8% smaller. In the measured cell, the relaxed fractional coordinates put every atom but H within 0.19 Å of its measured place, and every H within 0.29 Å. A measured place of H is often rough, above all where it was found with X-rays, which hardly see H and put it too near the atom that it is bonded to."], "notes_on_the_results": {"notes": ["Relaxed FeSO₄·H₂O: space group C2/c, 18 atoms in the primitive cell, 10.04 Å³ per atom, 3.12 g/cm³", "Neighbours: Fe has 6 O (2 at 2.05, 2 at 2.11 and 2 at 2.21 Å) [FeO₆ octahedron, angles 85 to 95°]. H has 1 O at 1.00 Å, and faces 1 O at 1.74 Å (O–H···O 157°). S has 4 O (2 at 1.48 and 2 at 1.51 Å). O1 has 2 H at 1.00 Å (109° apart) and 2 Fe at 2.21 Å (Fe–O–Fe 121°). O2 has 1 S at 1.48 Å and 1 Fe at 2.11 Å (S–O–Fe 134°). O3 has 1 S at 1.51 Å and 1 Fe at 2.05 Å (S–O–Fe 131°). The shortest Fe–Fe distance is 3.84 Å.", "DFT ends in this structure both from the starting structure and from a learned potential's guess.", "Formation energy: −1.252 eV per atom, from ferromagnetic bcc Fe (space group Im-3m), H₂ molecules, orthorhombic S₈ (space group Fddd) and O₂ molecules.", "Magnetism: antiferromagnetic, with no net moment. Spins are opposed in all of the Fe–Fe pairs at 3.84 Å and in all at 5.17 Å. The spins form alternating (100) layers, 3.1 Å apart. The moments within atomic spheres, whose radii are about 0.4 of each atom's shortest bond and so grow with it, are Fe ±3.32, O3 ±0.03 μB.", "This is the lowest state found from ten collinear starts. On the structure relaxed from parallel spins, rougher runs with fewer k-points give the states these energies in meV per Fe, by the share of Fe–Fe pairs that are opposed: this order (all at 3.84 Å and all at 5.17 Å), −24; all at 3.84 Å and half at 5.17 Å, −18.5; all at 3.84 Å and none at 5.17 Å, −16.1; half at 3.84 Å and all at 5.17 Å, −11.3; parallel, 0. With the full k-points, and relaxed only where that promised a gain, this state lies 27 meV per Fe below parallel spins. Relaxing this order promised next to no gain, so its structure is the one to which the parallel start relaxed. The list leaves out further states, from −8.1 up.", "Band gap (vdW-DF3-opt2): 0.35 eV, direct. That is in the zone of the magnetic cell, which is twice as large as the crystal's primitive cell and folds its bands."]}, "run_times": {"this_calculation": ["VASP, vdW-DF3-opt2 single point, 17 runs: from 66 s (18 atoms, 48 k-points, light settings) to 25 min (72 atoms, 12 k-points, spin-polarised, light settings) on 32 vCPUs, summing to 92 min.", "The learned potential PET-OMat, finite-difference Hessian to precondition DFT's relaxation, 2 runs (18 atoms): 11 s each on 4 vCPUs (AMD EPYC).", "VASP, vdW-DF3-opt2 relaxation, 2 runs (18 atoms, spin-polarised): 13 min (32 k-points, 8 steps) and 15 min (63 k-points, 5 steps) on 32 vCPUs (Intel Xeon).", "VASP, vdW-DF3-opt2 single point with band energies (36 atoms, 64 k-points, bands at 132 k-points, spin-polarised): 47 min on 32 vCPUs (AMD EPYC).", "Together these used 89 vCPU-hours."]}}